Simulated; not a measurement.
{"formula": "VRu6Si5", "space_group": "Cmmm", "property": "Mössbauer parameters", "of": {"nucleus": "99Ru"}, "method": {"name": "r²SCAN", "program": "dft", "known_error": "In our tests its isomer shifts missed 11 measured ones by 0.06 mm/s on average, of a range of 1.9."}, "notes": ["The parameters are for atoms at rest. Velocities are for the γ ray of 89.4 keV. The coupling is eQVzz, for the excited level's tabulated quadrupole moment Q of +231 mb (Stone, IAEA, INDC(NDS)-0833, 2021). A site's number counts its element's sites in the structure's order.", "The hyperfine field rests on the calculated magnetic order, leaves out its orbital and dipolar parts, which can be as large, and isn't given as a value. In our tests on two oxides, with parallel spins, it was 0.9 and 2.9 times the measured one.", "The isomer shift is against Ru metal, from the density at the nucleus by a straight line that is fitted to the measured shifts of 11 sites. Four of those are complex ions, which we calculated in salts of our own choice. We haven't compared this nucleus's calculated couplings with measured ones.", "The gradients are those of the magnetic state, whose order, uneven filling of the orbitals or slight distortion can give a site a gradient or an asymmetry that the structure's symmetry forbids.", "The remaining notes are on the crystal's structure and ground state.", "r²SCAN can give a metal moments that are too large, or that the real one lacks, and can choose the wrong order."], "caution": "Some of these results are doubtful; see the notes after them.", "values": {"sites": {"Ru1": {"isomer_shift_mm_per_s": -0.36, "quadrupole_coupling_mm_per_s": 0.05, "contact_hyperfine_field_T": null}, "Ru2": {"isomer_shift_mm_per_s": -0.43, "quadrupole_coupling_mm_per_s": 0.05, "contact_hyperfine_field_T": null}}, "mean_isomer_shift_mm_per_s": -0.4}, "structure": {"cell": {"a": 4.128, "b": 12.449, "c": 5.848}, "sites": [["V", "2a", 0, 0, 0], ["Ru", "4l", 0, 0.5, 0.2573], ["Ru", "8n", 0, 0.169, 0.253], ["Si", "2d", 0, 0, 0.5], ["Si", "4i", 0, 0.3369, 0], ["Si", "4j", 0, 0.333, 0.5]], "relaxed_in": "r²SCAN", "starting_structure": "a calculated one from the Alexandria database"}, "ground_state": {"method": "r²SCAN", "program": "dft", "energy_above_hull_meV_per_atom": 22, "magnetic_order": "antiferromagnetic"}, "notes_on_the_results": {"notes": ["At Ru1, a coarser mesh of k-points changes the quadrupole coupling by 0.03 mm/s.", "So its gradient, in 10²¹ V/m², isn't given as a value: Vzz = +0.59 at 61° to its shortest bond (to Si) and η = 0.92.", "At Ru1 the calculation gives a contact hyperfine field of zero.", "At Ru2, a coarser mesh of k-points changes the quadrupole coupling by 0.02 mm/s.", "So its gradient, in 10²¹ V/m², isn't given as a value: Vzz = +0.69 to +0.72 along its bonds to Si and V and η = 0.85 to 0.89.", "At Ru2 the calculation gives a contact hyperfine field of size 0.2 T.", "The remaining notes are on the crystal's structure and ground state.", "In its magnetic order, a distortion shifts atoms by up to 0.01 Å, which is averaged out in the structure that is given."]}, "run_times": {"this_property": ["r²SCAN single point with electric field gradients, 2 runs (24 atoms, spin-polarised): 3.0 min (288 k-points) and 6.4 min (640 k-points) on 16 vCPUs (AMD EPYC).", "r²SCAN single point with electric field gradients (24 atoms, 640 k-points, spin-polarised): 26 min on 32 vCPUs (Intel Xeon).", "r²SCAN single point with electric field gradients, with its SCF unconverged, 2 runs (24 atoms, spin-polarised): 4.9 min (288 k-points) and 9.1 min (640 k-points) on 16 vCPUs (AMD EPYC).", "r²SCAN single point, with its SCF unconverged (24 atoms, 288 k-points, spin-polarised): 6.2 min on 16 vCPUs (AMD EPYC).", "r²SCAN single point (24 atoms, 288 k-points, spin-polarised): 7.2 min on 32 vCPUs (AMD EPYC).", "Together these used 26 vCPU-hours."]}}